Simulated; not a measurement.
{"formula": "Cs2NaBiCl6", "space_group": "Fm-3m", "property": "the band gap in LAK, TASK, mTASK or HLE17, semilocal stand-ins for a hybrid", "method": {"name": "a meta-GGA made for gaps, starting from the crystal as relaxed in r²SCAN+rVV10", "program": "VASP 6.6.1", "settings": {"functional": "TASK"}, "run_in": "TASK", "in_general": "Each meta-GGA is self-consistent on the ground state's structure and magnetic order, without spin–orbit coupling. Against measured gaps, our mean signed errors for s–p semiconductors and for insulators over 4.5 eV were: TASK +0.1 and −0.5 eV, mTASK +0.4 and +0.5, LAK −0.2 and −2.4, HLE17 −0.3 and −1.7, and r²SCAN −0.6 and −2.5. All were low for oxides with empty d shells, and TASK averaged −0.7 in oxides and fluorides. VASP gives the levels, and our own scripts find the band edges. Any check in GPAW calls Libxc through a wrapper of our own for LAK and HLE17, and makes some of its PAW files afresh.", "caveats": ["With Tl, Pb or Bi, TASK's gaps lay 0.9 eV over the measured ones on average in our 15 tests, partly for want of spin–orbit coupling."]}, "notes": ["With Tl, Pb or Bi, TASK's gaps lay 0.9 eV over the measured ones on average in our 15 tests, partly for want of spin–orbit coupling."], "values": {"band_gap_in_TASK_in_eV": 5.2, "excess_of_the_least_direct_gap_over_the_band_gap_in_TASK_in_eV": 0.13}, "structure": {"cell": {"a": 10.767}, "sites": [["Cs", "8c", 0.25, 0.25, 0.25], ["Na", "4a", 0, 0, 0], ["Bi", "4b", 0.5, 0.5, 0.5], ["Cl", "24e", 0.2502, 0, 0]], "relaxed_in": "r²SCAN+rVV10", "starting_structure": "a measured one from the Crystallography Open Database"}, "notes_on_the_results": {"notes": ["Band gap in TASK, by VASP, on the structure that r²SCAN+rVV10 gave: 5.20 eV, indirect, from W to L. The least direct gap is 5.33 eV, at L.", "Band gap in r²SCAN+rVV10 itself, by our DFT code in the ground state: 4.18 eV, indirect, from W to L."]}, "run_times": {"this_calculation": ["VASP, TASK ground state and band-edge search (10 atoms, 3×3×3 k-mesh): 2.8 min on 16 vCPUs (AMD EPYC)."]}}